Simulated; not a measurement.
{"formula": "Na2Au", "space_group": "I4/mcm", "property": "Seebeck coefficient against doping and temperature", "of": {"carriers": "electrons"}, "method": {"name": "Boltzmann equation at a constant relaxation time, on r²SCAN's bands with spin–orbit coupling", "program": "The DFT code and BoltzTraP2 26.3.1", "known_error": "In our tests on six undoped semimetals at 300 K, it had the wrong sign in four, and missed the measured coefficients by 9 to 177 μV/K. In later tests with the DFT code on ScAs and WSi₂, whose bands overlap by over 1 eV, it had the right signs, and missed their small coefficients by up to 7 μV/K. Our only test on a doped crystal whose bands overlap by over 0.1 eV in r²SCAN was Cu₃SbSe₄, which is really a semiconductor, and there it missed measured coefficients by up to 340 μV/K."}, "notes": ["Each mass is that of one parabolic band with as many electrons and the same conductivity or Seebeck coefficient. Those are of the electrons alone, and count the undoped crystal's own among them.", "The values without an axis are for grains of all orientations side by side.", "While one sign of carrier conducts, the coefficient depends on how the relaxation time changes with energy, and not on its length. The second set of values has scattering in proportion to the density of states, which in doped crystals missed measurements by more, nearly always falling short, and sometimes had the wrong sign. Among undoped semimetals it had the measured sign in CoSi, NbP, NbAs, TaAs and ScAs, but on r²SCAN's bands not in Fe₂VAl.", "Doping only moves the Fermi level in the static crystal's bands, which is crude at 10²¹ per cm³. Phonon drag and polarons are left out, and whether the crystal can be so doped or so heated isn't calculated."], "caution": "Some of these results are doubtful; see the notes after them.", "values": {"net_doping_per_cm3": [1e+18, 1e+19, 1e+20, 1e+21], "seebeck_coefficient_microvolt_per_K": {"300 K": [-2, -2, -2, -1], "600 K": [-4, -4, -4, -3], "900 K": [-5, -5, -5, -4]}, "seebeck_coefficient_with_scattering_by_density_of_states_microvolt_per_K": {"300 K": [1, 1, 1, 2], "600 K": [1, 1, 1, 2], "900 K": [1, 1, 1, 2]}, "seebeck_coefficient_by_axis_microvolt_per_K": {"a": {"300 K": [-4, -4, -4, -5], "600 K": [-9, -9, -9, -9], "900 K": [-13, -13, -13, -13]}, "c": {"300 K": [-1, -1, -1, 1], "600 K": [-1, -1, 0, 1], "900 K": [-1, 0, 0, 2]}}, "conductivity_over_relaxation_time_1e18_per_ohm_m_s": {"300 K": [640, 640, 640, 650], "600 K": [630, 630, 640, 650], "900 K": [630, 630, 630, 640]}, "conductivity_over_relaxation_time_by_axis_1e18_per_ohm_m_s": {"a": {"300 K": [360, 360, 360, 370], "600 K": [360, 360, 360, 370], "900 K": [360, 360, 360, 380]}, "c": {"300 K": [1200, 1200, 1200, 1200], "600 K": [1200, 1200, 1200, 1200], "900 K": [1200, 1200, 1200, 1200]}}, "undoped_seebeck_coefficient_microvolt_per_K": {"300 K": -2, "600 K": -4, "900 K": -5}, "undoped_seebeck_coefficient_with_scattering_by_density_of_states_microvolt_per_K": {"300 K": 1, "600 K": 1, "900 K": 1}, "undoped_seebeck_coefficient_by_axis_microvolt_per_K": {"a": {"300 K": -4, "600 K": -9, "900 K": -13}, "c": {"300 K": -1, "600 K": -1, "900 K": -1}}, "undoped_conductivity_over_relaxation_time_1e18_per_ohm_m_s": {"300 K": 640, "600 K": 630, "900 K": 630}, "undoped_conductivity_over_relaxation_time_by_axis_1e18_per_ohm_m_s": {"a": {"300 K": 360, "600 K": 360, "900 K": 360}, "c": {"300 K": 1200, "600 K": 1200, "900 K": 1200}}, "undoped_carriers_of_each_sign_per_cm3": {"300 K": 2.9e+21, "600 K": 2.9e+21, "900 K": 2.9e+21}, "fermi_level_above_the_conduction_band_bottom_eV": {"300 K": [0.97, 0.97, 0.97, 1.05], "600 K": [0.97, 0.97, 0.97, 1.05], "900 K": [0.96, 0.96, 0.97, 1.05]}, "conductivity_mass_in_electron_masses": {"300 K": [0.28, 0.28, 0.28, 0.29], "600 K": [0.28, 0.28, 0.28, 0.29], "900 K": [0.28, 0.28, 0.28, 0.3]}, "seebeck_mass_in_electron_masses": {"300 K": [0.8, 0.8, 0.8, 0.8], "600 K": [0.78, 0.78, 0.78, 0.78], "900 K": [0.76, 0.76, 0.76, 0.76]}, "highest_power_factor_over_relaxation_time_1e10_W_per_m_K2_s": {"300 K": 0.31, "600 K": 0.82, "900 K": 1.7}, "doping_at_that_power_factor_per_cm3": {"300 K": 4e+19, "600 K": 1e+17, "900 K": 1e+17}, "seebeck_coefficient_at_that_power_factor_microvolt_per_K": {"300 K": -2, "600 K": -4, "900 K": -5}, "overlap_of_these_bands_eV": 2.04}, "structure": {"cell": {"a": 7.291, "c": 5.619}, "sites": [["Na", "8h", 0.1742, 0.6742, 0], ["Au", "4a", 0, 0, 0.25]], "relaxed_in": "r²SCAN", "starting_structure": "a calculated one from the Materials Project"}, "ground_state": {"method": "r²SCAN", "program": "dft", "energy_above_hull_meV_per_atom": 0, "magnetic_order": "none"}, "notes_on_the_results": {"notes": ["The undoped crystal's own electrons and holes change the coefficient by 10 μV/K or more up to 10²¹ per cm³ at 300 K, up to 10²¹ at 600 K and up to 10²¹ at 900 K, and the second set's often at heavier doping and lower temperature too. Those values hang on the overlap, and on giving electrons and holes the same relaxation time. r²SCAN can close a real gap.", "The bands have an overlap of 2.04 eV, against an overlap of 2.22 eV without spin–orbit coupling. A narrow gap or an overlap can change much with the method, and these results with it.", "Within 0.3 eV of their bottom, the conduction bands have minima at a point near k = (0.88, 0, 0.14) (8 valleys) and at the zone-boundary point k = (0.5, 0.5, 0.5) (2 valleys, 0.14 eV higher). Here k is in the reciprocal axes of the conventional cell. Valleys with a barrier of under 15 meV between them count as one.", "BoltzTraP2 interpolated the bands from 722 k-points that symmetry leaves distinct, and misses further points in and around the overlap by about 11 meV.", "If the real crystal has a gap, even HSE06 may leave it too narrow or closed, since the structure was relaxed without one, which can move the bonds that set it.", "The undoped values hang on the overlap, and the coefficient above all on the assumption that electrons and holes have the same relaxation time. At 300, 600 and 900 K the two sets disagree even in its sign, so the bands alone don't settle it.", "The highest power factor is sought among the dopings of 10¹⁷ to 10²¹ per cm³ that give the coefficient the carriers' own sign, and leave the Fermi level within 0.5 eV of the overlap. At 600 and 900 K it is still rising at one of those limits. At 300, 600 and 900 K its coefficient is under 100 μV/K in size, so the carriers' own conduction of heat would leave a poor thermoelectric."]}, "run_times": {"this_property": ["r²SCAN+SOC single point with band energies, 4 runs (6 atoms, 320 k-points): from 7 s (bands at 36 k-points) to 23 s (bands at 263 k-points) on 16 vCPUs (AMD EPYC), summing to 65 s.", "BoltzTraP2, band interpolation and Boltzmann transport (6 atoms, 7 bands, 722 irreducible k-points): 26 s on 4 vCPUs (AMD EPYC).", "BoltzTraP2, band interpolation and search for valleys (6 atoms, 7 bands, 722 irreducible k-points): 20 s on 4 vCPUs (AMD EPYC).", "Together these used 20 vCPU-minutes."]}}